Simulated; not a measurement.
{"formula": "AgCuAl2Te4", "space_group": "I-4", "property": "point defect", "of": {"defect": "Al on Cu's site"}, "method": {"name": "HSE06 supercell at one k-point, with the atoms held where r²SCAN+rVV10 left them after a search in PBEsol, and corrected for its size", "program": "VASP 6.6.1, with our DFT code for the band gap and the permittivities, and pydefect 0.10.1 for the correction", "known_error": "This sort of defect wasn't checked systematically, but donors' levels deeper than 0.1 eV were 0.3 eV from measured ones on average, and anion vacancies' 0.5 eV."}, "notes": ["Charges from +2 to −4 were calculated, in a supercell of 48 atoms whose images lie 11.5 Å apart. There, at one mean-value k-point, away from Γ, VASP relaxed 29 defect structures with PBEsol, and then, with r²SCAN+rVV10, the best at each charge that the defect held. A relaxation stops, often at its first step in the second functional, once it is predicted to gain under 4 meV more in the first or 8 meV in the second, and that gain is counted. One that runs out of steps may have up to 50 meV left. The size correction (after Kumagai and Oba) uses a static permittivity of 9.7 to 9.9 by axis.", "The remaining notes are on the crystal's structure and ground state.", "r²SCAN+rVV10 puts Cu's and Ag's filled d levels too high, so such a compound's gap is typically 0.6 to 1.1 eV too narrow, and can close.", "With spin–orbit coupling a gap in r²SCAN+rVV10 is usually too narrow, so it needn't be nearer the real one than the gap without."], "caution": "Some of these results are doubtful; see the notes after them.", "values": {"host_band_gap_eV": 2.12, "stable_charges": [2, 0], "transition_levels": [{"charges": "+2/0", "above_valence_band_eV": 1.14, "below_conduction_band_eV": 0.99}]}, "structure": {"cell": {"a": 6.16, "c": 12.05}, "sites": [["Ag", "2a", 0, 0, 0], ["Cu", "2c", 0, 0.5, 0.25], ["Al", "2b", 0, 0, 0.5], ["Al", "2d", 0, 0.5, 0.75], ["Te", "8g", 0.2372, 0.2445, 0.3692]], "relaxed_in": "r²SCAN+rVV10", "starting_structure": "a calculated one from the Open Quantum Materials Database"}, "ground_state": {"method": "r²SCAN+rVV10", "program": "our DFT code", "energy_above_hull_meV_per_atom": 7, "magnetic_order": "none"}, "notes_on_the_results": {"notes": ["VASP then ran HSE06 on seven of the defect's structures and on the perfect cell, with the atoms held. Those are the states that were stable in r²SCAN or might become so, and the hybrid hasn't tested any other charge. The valence-band top is the perfect cell's highest level, moved by r²SCAN's step from its k-point to the true top, and the gap of 2.1 eV is HSE06's by our DFT code. These values leave out spin–orbit coupling, which narrows the ground state's gap by 0.14 eV.", "As the Fermi level rises through the gap, the defect's charge goes from +2 to 0. (+2/0) lies 1.14 eV above the valence-band top and 0.99 eV below the conduction-band bottom. It takes more than one electron at once (negative U), and there the charge +1 lies 0.23 eV higher. No negative state was found to be stable in the gap (though the crossing (0/−2) lies only 0.06 eV inside the conduction band).", "Counting from the valence-band top, the study from r²SCAN+rVV10's energies, in the same gap, has (+2/0) at 1.16 eV; (0/−2) at 2.07 eV.", "At a charge of +2, it has 4 Te at 2.65 Å, where Cu had 4 Te at 2.58 Å. At a charge of 0, it has 1 Ag at 2.75 Å, 3 Te at 2.84 to 2.93 Å and 2 Al at 2.87 to 2.97 Å, where Cu had 4 Te at 2.58 Å (of which 1 Te is now 4.55 Å away), and lies 2.1 Å off the site.", "At a charge of −4 at least one starting structure didn't settle, or rearranged the whole cell, and is left out.", "At a charge of 0 it has moved so far that it is really an interstitial beside a vacancy. Only the nearest neighbours are listed, so longer bonds may be left out."]}, "run_times": {"this_property": ["Our DFT code, r²SCAN single point, 2 runs (8 atoms): 10 s (36 k-points) and 19 s (200 k-points) on 4 vCPUs (AMD EPYC).", "Our DFT code, r²SCAN single point with band energies, 3 runs (8 atoms): from 14 s (36 k-points, bands at 18 k-points) to 20 s (36 k-points, bands at 62 k-points) on 4 vCPUs (AMD EPYC), summing to 48 s.", "Our DFT code, HSE06 single point with band energies (8 atoms, 4×4×4 k-mesh, bands at 2 k-points): 80 s on 16 vCPUs (AMD EPYC).", "Our DFT code, r²SCAN DFPT Γ-point phonons, permittivity and Born charges with their ground state (8 atoms, 75 k-points, 6×6×6 k-mesh for the density and further k-points of its own for the field's response): 62 s on 16 vCPUs (AMD EPYC).", "pydefect, finite-size charge corrections, 39 runs: 1 to 3 s each on 4 vCPUs (AMD EPYC), summing to 85 s.", "Its runs, timed or not, include those on the perfect crystal, and the semilocal search for the defect's structures."]}}